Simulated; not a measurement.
{"series": "Core levels of the products of the adsorption of SiBr4 on the metals, nitrides and oxides that meet in selective deposition", "what_changes": "the surface", "about": "These values are gathered from the members' own records, and the series may have further members that aren't given here. A pair of members is compared in the methods that have both. The methods disagree on it if two put it in opposite orders, each by more than any stated margin, and it's otherwise too close to tell if one is within that margin. Signs are counted likewise. A percentage is null where the mean size is within the margin. Agreement between methods doesn't show that they're right.", "quantities": [{"quantity": "Si 2p3/2 binding energy from the Fermi level, in eV", "methods_and_checks": ["Plane-wave PAW DFT in VASP 6.6.1, as the difference of total energies with and without a core hole, corrected on a surface for the hole's periodic images. Each functional takes the same structure, which r²SCAN+rVV10 in our DFT code relaxed, mostly from a learned potential's proposal. Each element's binding energies are tied to one measured line, so the functionals' agreement on their size shows little, and it's their changes between members that test them. The runs have a frozen core, and on our test molecules r²SCAN's 2p shifts of Al, Si, P and S were on average 6 to 7% larger than all-electron PySCF's, by up to 0.6 eV, and some metals' were off by as large a share or more. A small shift whose initial- and final-state parts nearly cancel can be off by a larger one. A member with unlike atoms of an element gives the sort that its note names. Unless the quantity names an element, that atom can be of another element from one member to the next, as the one that binds comes first. Outside metals each face has its own zero, its vacuum level, so a change of binding energy between faces includes that of their potentials, and spectra wouldn't show it as it stands. Members can differ in their site and coverage, and their own records have the known errors."], "members": [{"member": "bare Cu(111)", "note": "2p3/2 of Si in Br3Si, bonded to 3 Br, and to 3 Cu of the surface; its sort is unchecked against measurements", "r²SCAN": 101.34, "RPBE": 101.27, "PBEsol": 101.33}, {"member": "bare Co(0001)", "note": "2p3/2 of Si in BrSi, bonded to Br, and to 4 Co of the surface; its sort is unchecked against measurements", "r²SCAN": 99.5, "RPBE": 99.61, "PBEsol": 99.76}, {"member": "bare Ru(0001)", "note": "2p3/2 of Si in BrSi, bonded to Br, and to 3 Ru of the surface; its sort is unchecked against measurements", "r²SCAN": 99.25, "RPBE": 99.3, "PBEsol": 99.43}, {"member": "Ru(0001), with a quarter layer of O in hcp hollows (2×2)", "note": "2p3/2 of Si in Br2Si, bonded to 2 Br, and to O and Ru of the surface; its sort is unchecked against measurements", "r²SCAN": 100.43, "RPBE": 100.42, "PBEsol": 100.48}, {"member": "bare Mo(110)", "note": "2p3/2 of Si in BrSi, bonded to Br, and to 4 Mo of the surface; its sort is unchecked against measurements", "r²SCAN": 99.03, "RPBE": 99.1, "PBEsol": 99.25}, {"member": "bare TiN(100)", "note": "2p3/2 of Si in Br3Si, bonded to 3 Br, and to Ti of the surface; its sort is unchecked against measurements", "r²SCAN": 101.65, "RPBE": 101.52, "PBEsol": 101.6}], "agreement": {"margin": 0.1, "all methods": {"on_each_member's_sign": {"agree": 6, "disagree": 0}, "on_each_pair's_order": {"agree": 15, "disagree": 0}}, "RPBE against r²SCAN": {"on_each_member's_sign": {"agree": 6, "disagree": 0}, "on_each_pair's_order": {"agree": 15, "disagree": 0}, "mean_difference": 0.00333, "mean_absolute_difference_as_percent_of_the_mean_size": 0.1, "mean_absolute_difference_in_changes_between_members_as_percent_of_their_mean_size": 8.3}, "PBEsol against r²SCAN": {"on_each_member's_sign": {"agree": 6, "disagree": 0}, "on_each_pair's_order": {"agree": 15, "disagree": 0}, "mean_difference": 0.108, "mean_absolute_difference_as_percent_of_the_mean_size": 0.1, "mean_absolute_difference_in_changes_between_members_as_percent_of_their_mean_size": 11.7}}}, {"quantity": "shift from free SiBr4's Si bonded to 4 Br, in eV", "methods_and_checks": ["Plane-wave PAW DFT in VASP 6.6.1, as the difference of total energies with and without a core hole, corrected on a surface for the hole's periodic images. Each functional takes the same structure, which r²SCAN+rVV10 in our DFT code relaxed, mostly from a learned potential's proposal. Each element's binding energies are tied to one measured line, so the functionals' agreement on their size shows little, and it's their changes between members that test them. The runs have a frozen core, and on our test molecules r²SCAN's 2p shifts of Al, Si, P and S were on average 6 to 7% larger than all-electron PySCF's, by up to 0.6 eV, and some metals' were off by as large a share or more. A small shift whose initial- and final-state parts nearly cancel can be off by a larger one. A member with unlike atoms of an element gives the sort that its note names. Unless the quantity names an element, that atom can be of another element from one member to the next, as the one that binds comes first. Outside metals each face has its own zero, its vacuum level, so a change of binding energy between faces includes that of their potentials, and spectra wouldn't show it as it stands. Members can differ in their site and coverage, and their own records have the known errors."], "members": [{"member": "bare Cu(111)", "note": "2p3/2 of Si in Br3Si, bonded to 3 Br, and to 3 Cu of the surface; counted from free SiBr4's Si bonded to 4 Br; its sort is unchecked against measurements", "r²SCAN": -3.47, "RPBE": -3.45, "PBEsol": -3.23}, {"member": "bare Co(0001)", "note": "2p3/2 of Si in BrSi, bonded to Br, and to 4 Co of the surface; counted from free SiBr4's Si bonded to 4 Br; its sort is unchecked against measurements", "r²SCAN": -5.14, "RPBE": -4.93, "PBEsol": -4.61}, {"member": "bare Ru(0001)", "note": "2p3/2 of Si in BrSi, bonded to Br, and to 3 Ru of the surface; counted from free SiBr4's Si bonded to 4 Br; its sort is unchecked against measurements", "r²SCAN": -5.36, "RPBE": -5.16, "PBEsol": -4.87}, {"member": "Ru(0001), with a quarter layer of O in hcp hollows (2×2)", "note": "2p3/2 of Si in Br2Si, bonded to 2 Br, and to O and Ru of the surface; counted from free SiBr4's Si bonded to 4 Br; its sort is unchecked against measurements", "r²SCAN": -4.02, "RPBE": -3.89, "PBEsol": -3.7}, {"member": "bare Mo(110)", "note": "2p3/2 of Si in BrSi, bonded to Br, and to 4 Mo of the surface; counted from free SiBr4's Si bonded to 4 Br; its sort is unchecked against measurements", "r²SCAN": -5.99, "RPBE": -5.78, "PBEsol": -5.49}, {"member": "bare TiN(100)", "note": "2p3/2 of Si in Br3Si, bonded to 3 Br, and to Ti of the surface; counted from free SiBr4's Si bonded to 4 Br; its sort is unchecked against measurements", "r²SCAN": -5.3, "RPBE": -5.18, "PBEsol": -4.97}, {"member": "hydroxylated monoclinic HfO₂(-111), with 2.3 terminal OH and 2.3 bridging OH per nm²", "note": "2p3/2 of Si in Br3Si, bonded to 3 Br, and to 2 O of the surface; counted from free SiBr4's Si bonded to 4 Br; its sort is unchecked against measurements", "r²SCAN": -1.51, "HSE06": -1.47, "PBEsol": -1.57}], "agreement": {"margin": 0.1, "all methods": {"on_each_member's_sign": {"agree": 7, "disagree": 0}, "on_each_pair's_order": {"agree": 20, "disagree": 0, "too_close_to_tell": 1}}, "PBEsol against r²SCAN": {"on_each_member's_sign": {"agree": 7, "disagree": 0}, "on_each_pair's_order": {"agree": 20, "disagree": 0, "too_close_to_tell": 1}, "mean_difference": 0.336, "mean_absolute_difference_as_percent_of_the_mean_size": 8.0, "mean_absolute_difference_in_changes_between_members_as_percent_of_their_mean_size": 13.3}, "RPBE against r²SCAN": {"on_each_member's_sign": {"agree": 6, "disagree": 0}, "on_each_pair's_order": {"agree": 14, "disagree": 0, "too_close_to_tell": 1}, "mean_difference": 0.148, "mean_absolute_difference_as_percent_of_the_mean_size": 3.0, "mean_absolute_difference_in_changes_between_members_as_percent_of_their_mean_size": 7.7}}}, {"quantity": "Br 3d5/2 binding energy from the Fermi level, in eV", "methods_and_checks": ["Plane-wave PAW DFT in VASP 6.6.1, as the difference of total energies with and without a core hole, corrected on a surface for the hole's periodic images. Each functional takes the same structure, which r²SCAN+rVV10 in our DFT code relaxed, mostly from a learned potential's proposal. Each element's binding energies are tied to one measured line, so the functionals' agreement on their size shows little, and it's their changes between members that test them. The runs have a frozen core, and on our test molecules r²SCAN's 2p shifts of Al, Si, P and S were on average 6 to 7% larger than all-electron PySCF's, by up to 0.6 eV, and some metals' were off by as large a share or more. A small shift whose initial- and final-state parts nearly cancel can be off by a larger one. A member with unlike atoms of an element gives the sort that its note names. Unless the quantity names an element, that atom can be of another element from one member to the next, as the one that binds comes first. Outside metals each face has its own zero, its vacuum level, so a change of binding energy between faces includes that of their potentials, and spectra wouldn't show it as it stands. Members can differ in their site and coverage, and their own records have the known errors."], "members": [{"member": "bare Cu(111)", "note": "3d5/2 of Br, bonded to 3 Cu of the surface; its sort is unchecked against measurements", "r²SCAN": 68.72, "RPBE": 68.82, "PBEsol": 68.8}, {"member": "bare Co(0001)", "note": "3d5/2 of Br, bonded to 3 Co of the surface; its sort is unchecked against measurements", "r²SCAN": 68.96, "RPBE": 69.01, "PBEsol": 68.99}, {"member": "bare Ru(0001)", "note": "3d5/2 of Br, bonded to 3 Ru of the surface; its sort is unchecked against measurements", "r²SCAN": 69.25, "RPBE": 69.36, "PBEsol": 69.37}, {"member": "Ru(0001), with a quarter layer of O in hcp hollows (2×2)", "note": "3d5/2 of Br, bonded to 3 Ru of the surface; its sort is unchecked against measurements", "r²SCAN": 68.91, "RPBE": 69.04, "PBEsol": 69.07}, {"member": "bare Mo(110)", "note": "3d5/2 of Br, bonded to 3 Mo of the surface; its sort is unchecked against measurements", "r²SCAN": 69.65, "RPBE": 69.72, "PBEsol": 69.71}, {"member": "bare TiN(100)", "note": "3d5/2 of Br, bonded to Ti of the surface; its sort is unchecked against measurements", "r²SCAN": 68.34, "RPBE": 68.35, "PBEsol": 68.31}], "agreement": {"margin": 0.1, "all methods": {"on_each_member's_sign": {"agree": 6, "disagree": 0}, "on_each_pair's_order": {"agree": 14, "disagree": 0, "too_close_to_tell": 1}}, "RPBE against r²SCAN": {"on_each_member's_sign": {"agree": 6, "disagree": 0}, "on_each_pair's_order": {"agree": 14, "disagree": 0, "too_close_to_tell": 1}, "mean_difference": 0.0783, "mean_absolute_difference_as_percent_of_the_mean_size": 0.1, "mean_absolute_difference_in_changes_between_members_as_percent_of_their_mean_size": 9.9}, "PBEsol against r²SCAN": {"on_each_member's_sign": {"agree": 6, "disagree": 0}, "on_each_pair's_order": {"agree": 14, "disagree": 0, "too_close_to_tell": 1}, "mean_difference": 0.07, "mean_absolute_difference_as_percent_of_the_mean_size": 0.1, "mean_absolute_difference_in_changes_between_members_as_percent_of_their_mean_size": 15.1}}}, {"quantity": "shift from free SiBr4's Br bonded to Si, in eV", "methods_and_checks": ["Plane-wave PAW DFT in VASP 6.6.1, as the difference of total energies with and without a core hole, corrected on a surface for the hole's periodic images. Each functional takes the same structure, which r²SCAN+rVV10 in our DFT code relaxed, mostly from a learned potential's proposal. Each element's binding energies are tied to one measured line, so the functionals' agreement on their size shows little, and it's their changes between members that test them. The runs have a frozen core, and on our test molecules r²SCAN's 2p shifts of Al, Si, P and S were on average 6 to 7% larger than all-electron PySCF's, by up to 0.6 eV, and some metals' were off by as large a share or more. A small shift whose initial- and final-state parts nearly cancel can be off by a larger one. A member with unlike atoms of an element gives the sort that its note names. Unless the quantity names an element, that atom can be of another element from one member to the next, as the one that binds comes first. Outside metals each face has its own zero, its vacuum level, so a change of binding energy between faces includes that of their potentials, and spectra wouldn't show it as it stands. Members can differ in their site and coverage, and their own records have the known errors."], "members": [{"member": "bare Cu(111)", "note": "3d5/2 of Br, bonded to 3 Cu of the surface; counted from free SiBr4's Br bonded to Si; its sort is unchecked against measurements", "r²SCAN": -2.97, "RPBE": -3.01, "PBEsol": -2.8}, {"member": "bare Co(0001)", "note": "3d5/2 of Br, bonded to 3 Co of the surface; counted from free SiBr4's Br bonded to Si; its sort is unchecked against measurements", "r²SCAN": -2.57, "RPBE": -2.65, "PBEsol": -2.43}, {"member": "bare Ru(0001)", "note": "3d5/2 of Br, bonded to 3 Ru of the surface; counted from free SiBr4's Br bonded to Si; its sort is unchecked against measurements", "r²SCAN": -2.24, "RPBE": -2.21, "PBEsol": -1.98}, {"member": "Ru(0001), with a quarter layer of O in hcp hollows (2×2)", "note": "3d5/2 of Br, bonded to 3 Ru of the surface; counted from free SiBr4's Br bonded to Si; its sort is unchecked against measurements", "r²SCAN": -2.43, "RPBE": -2.38, "PBEsol": -2.15}, {"member": "bare Mo(110)", "note": "3d5/2 of Br, bonded to 3 Mo of the surface; counted from free SiBr4's Br bonded to Si; its sort is unchecked against measurements", "r²SCAN": -2.26, "RPBE": -2.27, "PBEsol": -2.07}, {"member": "bare TiN(100)", "note": "3d5/2 of Br, bonded to Ti of the surface; counted from free SiBr4's Br bonded to Si; its sort is unchecked against measurements", "r²SCAN": -5.5, "RPBE": -5.46, "PBEsol": -5.31}, {"member": "hydroxylated monoclinic HfO₂(-111), with 2.3 terminal OH and 2.3 bridging OH per nm²", "note": "3d5/2 of Br, bonded to Hf of the surface; counted from free SiBr4's Br bonded to Si; its sort is unchecked against measurements", "r²SCAN": -3.55, "HSE06": -3.56, "PBEsol": -3.45}], "agreement": {"margin": 0.1, "all methods": {"on_each_member's_sign": {"agree": 7, "disagree": 0}, "on_each_pair's_order": {"agree": 19, "disagree": 0, "too_close_to_tell": 2}}, "PBEsol against r²SCAN": {"on_each_member's_sign": {"agree": 7, "disagree": 0}, "on_each_pair's_order": {"agree": 19, "disagree": 0, "too_close_to_tell": 2}, "mean_difference": 0.19, "mean_absolute_difference_as_percent_of_the_mean_size": 6.2, "mean_absolute_difference_in_changes_between_members_as_percent_of_their_mean_size": 6.2}, "RPBE against r²SCAN": {"on_each_member's_sign": {"agree": 6, "disagree": 0}, "on_each_pair's_order": {"agree": 14, "disagree": 0, "too_close_to_tell": 1}, "mean_difference": -0.00167, "mean_absolute_difference_as_percent_of_the_mean_size": 1.4, "mean_absolute_difference_in_changes_between_members_as_percent_of_their_mean_size": 5.0}}}, {"quantity": "shift from the substrate's own line, of a surface atom that the species has changed, in eV", "methods_and_checks": ["Plane-wave PAW DFT in VASP 6.6.1, as the difference of total energies with and without a core hole, corrected on a surface for the hole's periodic images. Each functional takes the same structure, which r²SCAN+rVV10 in our DFT code relaxed, mostly from a learned potential's proposal. Each element's binding energies are tied to one measured line, so the functionals' agreement on their size shows little, and it's their changes between members that test them. The runs have a frozen core, and on our test molecules r²SCAN's 2p shifts of Al, Si, P and S were on average 6 to 7% larger than all-electron PySCF's, by up to 0.6 eV, and some metals' were off by as large a share or more. A small shift whose initial- and final-state parts nearly cancel can be off by a larger one. A member with unlike atoms of an element gives the sort that its note names. Unless the quantity names an element, that atom can be of another element from one member to the next, as the one that binds comes first. Outside metals each face has its own zero, its vacuum level, so a change of binding energy between faces includes that of their potentials, and spectra wouldn't show it as it stands. Members can differ in their site and coverage, and their own records have the known errors."], "members": [{"member": "bare Cu(111)", "note": "2p3/2 of surface Cu bonded to 9 Cu, and to Si of the species; its sort is unchecked against measurements", "r²SCAN": 0.14, "RPBE": 0.13, "PBEsol": 0.13}, {"member": "bare Co(0001)", "note": "2p3/2 of surface Co bonded to 9 Co, and to Si of the species; its own record has a doubt; its sort is unchecked against measurements", "r²SCAN": 0.0, "RPBE": -0.02, "PBEsol": -0.05}, {"member": "bare Ru(0001)", "note": "3d5/2 of surface Ru bonded to 9 Ru, and to Si of the species; its sort is unchecked against measurements", "r²SCAN": -0.38, "RPBE": -0.38, "PBEsol": -0.38}, {"member": "Ru(0001), with a quarter layer of O in hcp hollows (2×2)", "note": "3d5/2 of surface Ru bonded to 9 Ru, and to Si of the species; its sort is unchecked against measurements", "r²SCAN": -0.29, "RPBE": -0.28, "PBEsol": -0.29}, {"member": "bare Mo(110)", "note": "3d5/2 of surface Mo bonded to 10 Mo, and to Si of the species; its sort is unchecked against measurements", "r²SCAN": -0.32, "RPBE": -0.33, "PBEsol": -0.34}, {"member": "bare TiN(100)", "note": "2p3/2 of surface Ti bonded to 5 N, and to Br of the species; its sort is unchecked against measurements", "r²SCAN": 0.23, "RPBE": 0.19, "PBEsol": 0.19}, {"member": "hydroxylated monoclinic HfO₂(-111), with 2.3 terminal OH and 2.3 bridging OH per nm²", "note": "4f7/2 of surface Hf bonded to 6 O, and to Br of the species; its sort is unchecked against measurements", "r²SCAN": 0.28, "HSE06": 0.31, "PBEsol": 0.25}], "agreement": {"margin": 0.1, "all methods": {"on_each_member's_sign": {"agree": 6, "disagree": 0, "too_close_to_tell": 1}, "on_each_pair's_order": {"agree": 16, "disagree": 0, "too_close_to_tell": 5}}, "PBEsol against r²SCAN": {"on_each_member's_sign": {"agree": 6, "disagree": 0, "too_close_to_tell": 1}, "on_each_pair's_order": {"agree": 16, "disagree": 0, "too_close_to_tell": 5}, "mean_difference": -0.0214, "mean_absolute_difference_as_percent_of_the_mean_size": 9.1, "mean_absolute_difference_in_changes_between_members_as_percent_of_their_mean_size": 7.1}, "RPBE against r²SCAN": {"on_each_member's_sign": {"agree": 5, "disagree": 0, "too_close_to_tell": 1}, "on_each_pair's_order": {"agree": 11, "disagree": 0, "too_close_to_tell": 4}, "mean_difference": -0.0117, "mean_absolute_difference_as_percent_of_the_mean_size": 6.6, "mean_absolute_difference_in_changes_between_members_as_percent_of_their_mean_size": 6.6}}}]}